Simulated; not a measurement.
{"formula": "ZnTa2O6", "space_group": "P4_2/mnm", "property": "the electronic and static permittivities, Born charges and optical vibrations at Γ", "method": {"name": "the dielectric response, starting from the crystal as relaxed in B3LYP", "program": "our DFT code", "run_in": "B3LYP", "by_quantity": ["birefringence: B3LYP, of the electrons alone, at long wavelengths; in size", "refractive index: B3LYP, of the electrons alone, at long wavelengths"], "in_general": "Perturbation theory gives the electronic permittivity and, except in most magnets, the Born charges. Where it can't take the ground state's functional, another stands in. Harmonic vibrations give the ions' part. Against measurements, r²SCAN's electronic permittivity was typically 5% off (HSE06's 2%), at worst 31% high or 66% low, and the top frequency 3%. Across 120 crystals, r²SCAN's static permittivity was typically 4% off below 20, and 21% above. Our DFT code gives the electrons' response and force constants. A repeat uses VASP. Our own scripts take slopes where runs give only forces or Berry phases, impose symmetry and sum rules, find the modes, and apply Gonze and Lee's formulas.", "caveats": ["Our DFT code calculated the response to a field and the vibrations at Γ by perturbation theory in B3LYP, for the relaxed crystal. The force constants come from a coarser k-mesh than usual, and are corrected by the change that r²SCAN shows between the two. The field's k-mesh was a little too coarse. So the response is corrected by two thirds of the change that r²SCAN shows from that mesh to a converged one, since HSE06's electronic permittivity changed by about that share in our tests.", "Those differ slightly, which adds to the error of any difference between the runs, and can by itself fail a check.", "This is the trirutile form. The usual form is orthorhombic, so a measurement may be of that."]}, "structure": {"cell": {"a": 4.783, "c": 9.266}, "sites": [["Zn", "2a", 0, 0, 0], ["Ta", "4e", 0, 0, 0.3316], ["O", "4f", 0.3134, 0.3134, 0], ["O", "8j", 0.2951, 0.2951, 0.3213]], "relaxed_in": "B3LYP", "starting_structure": "a calculated one from the Materials Cloud three-dimensional crystals database, as copied in the data set Massive Atomic Diversity"}, "values": {"electronic_permittivity": 4.73, "static_permittivity": 43.4, "refractive_index": 2.176, "birefringence": 0.081, "lowest_optical_vibration_at_Γ_in_cm⁻¹": 23, "highest_vibration_at_Γ_without_the_longitudinal_shift_in_cm⁻¹": 884, "highest_vibration_at_Γ_with_the_longitudinal_shift_in_cm⁻¹": 884}, "notes_on_the_results": {"notes": ["Our DFT code calculated the response to a field and the vibrations at Γ by perturbation theory in B3LYP, for the relaxed crystal. The force constants come from a coarser k-mesh than usual, and are corrected by the change that r²SCAN shows between the two. The field's k-mesh was a little too coarse. So the response is corrected by two thirds of the change that r²SCAN shows from that mesh to a converged one, since HSE06's electronic permittivity changed by about that share in our tests. Uncorrected, its mean is 4.71.", "Electronic permittivity ε∞, with the ions held: 4.62 in the plane of a and b and 4.97 along c, with a mean of 4.73. Well below the gap and above the vibrations, the mean gives a refractive index of 2.176, and the birefringence is 0.081, with the higher index for a field along c.", "Born charges in e, as means over directions: Zn +2.68 (principal values +2.29, +2.84 and +2.90), Ta +7.22 (principal values +6.18, +7.70 and +7.78), O1 −2.68 (principal values −4.02, −2.78 and −1.25), O2 −2.94 (principal values −5.35, −2.10 and −1.36).", "Static permittivity, with the ions free and the cell held: 44.9 in the plane of a and b and 40.4 along c, with a mean of 43.4. Of the 38.7 that the ions add to the mean, 17.1 comes from the vibration at 203 cm⁻¹ (kinetic energy 71% O and 26% Ta), 7.66 from that at 258 cm⁻¹ (63% O and 28% Ta) and 5.38 from that at 139 cm⁻¹ (83% Zn). The lowest vibration that adds 0.1 or more is at 85 cm⁻¹ (82% Zn and 16% Ta), and adds 1.90. The polar vibrations' mean frequency, weighted by what each adds and taken over inverse squares, is 181 cm⁻¹.", "Optical vibrations at Γ, without the longitudinal shift, run from 23 to 884 cm⁻¹, and number 51. The lowest one's kinetic energy is 99% Ta, and the highest one's 98% O. With the field that a long polar wave brings, the polar vibrations reach 874 cm⁻¹ at most, so the highest frequency is still the 884 of one that isn't polar."]}, "run_times": {"this_calculation": ["Our DFT code, B3LYP DFPT Γ-point phonons with their ground state (18 atoms, 18 k-points): 5.2 min on 16 vCPUs (AMD EPYC).", "Our DFT code, r²SCAN DFPT Γ-point phonons with their ground state, 2 runs (18 atoms): 9 s (18 k-points) and 36 s (75 k-points) on 16 vCPUs.", "Our DFT code, B3LYP single point (18 atoms, 18 k-points): 11 s on 16 vCPUs (AMD EPYC).", "Our DFT code, B3LYP DFPT permittivity and Born charges with their ground state (18 atoms, 18 k-points): 1.9 min on 16 vCPUs (Intel Xeon).", "Our DFT code, r²SCAN DFPT permittivity and Born charges with their ground state (18 atoms, 18 k-points): 74 s on 4 vCPUs (Intel Xeon).", "Our DFT code, r²SCAN DFPT permittivity and Born charges with their ground state (18 atoms, 75 k-points, 75-point k-mesh for the density and further k-points of its own for the field's response): 11 s on 16 vCPUs (AMD EPYC).", "Together these used 2.3 vCPU-hours."]}}